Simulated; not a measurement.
{"formula": "Ta2FeB2", "space_group": "P4/mbm", "property": "magnetocrystalline anisotropy and orbital moments", "method": {"name": "r²SCAN with spin–orbit coupling, in the projected form, by second variation, summed by tetrahedra, without the spins' canting", "program": "dft", "known_error": "On 20 ferromagnetic metals in our tests, given their measured structures and orders, it had the measured easy direction for 16 and the anisotropy constant within a factor of two for 10, but another order can reverse its sign. r²SCAN has no unique form for spins that can tilt. On 60 random magnets with small cells, in the DFT code but with smearing, older PAW data and coarser k-meshes, the spin–orbit part in its multicollinear form, which we trust less, differed from the projected form's by a median of 21%, and had the other sign for 6."}, "notes": ["With so heavy an element, second variation can be a third off a self-consistent result.", "The anisotropy is for 0 K, and includes the dipolar energy. We haven't tested the orbital moments against measurements.", "The remaining notes are on the crystal's structure and ground state.", "r²SCAN can give a metal moments that are too large, or that the real one lacks, and can choose the wrong order."], "values": {"anisotropy_constant_MJ_per_m3": -3.91, "anisotropy_energy_meV_per_magnetic_atom": -1.4, "easy_plane_at_right_angles_to": "c", "direction_is_clear_of_the_k_point_error": true, "orbital_moments_μB": {"spins along c": {"Fe": 0.096}, "spins along a": {"Fe": 0.101}}}, "structure": {"cell": {"a": 5.884, "c": 3.252}, "sites": [["Ta", "4g", 0.1811, 0.6811, 0], ["Fe", "2b", 0, 0, 0.5], ["B", "4h", 0.3916, 0.8916, 0.5]], "relaxed_in": "r²SCAN", "starting_structure": "a calculated one from the Materials Project"}, "ground_state": {"method": "r²SCAN", "program": "dft", "energy_above_hull_meV_per_atom": 0, "magnetic_order": "antiferromagnetic"}, "notes_on_the_results": {"notes": ["In the calculated order, spins are parallel out to 3.25 Å, and opposed in all of the Fe–Fe pairs at 4.16 Å and in all at 5.28 Å. The real crystal's pattern can be another.", "Spin–orbit coupling is added to the collinear state by second variation. In r²SCAN the spin moments within atomic spheres are Fe ±2.18 μB.", "The spins lie in the plane at right angles to c. Along c they cost 1.38 meV per magnetic atom more, so K = −3.91 MJ/m³, to within about 0.20 from the k-points and how they are summed.", "In meV per magnetic atom, the energy along a less that along c is made of −1.26 from spin–orbit coupling in second variation with smearing, −0.14 from removing the smearing and +0.02 from the dipolar fields between the atoms (without a sample's shape). Half the change in each element's spin–orbit energy is Ta −0.89, Fe −0.26, B +0.00. That splits what two elements cause together equally between them, and would add up to the first part if second order were exact.", "Orbital moments are means over a site's atoms, projected on orthogonalised (Löwdin) atomic orbitals, in second variation, and positive where parallel to the atom's spin.", "The dipolar part is summed over the spin density of the run without spin–orbit coupling. It leaves out each atom's field on itself, taking an atom to be all the points that lie nearest to it.", "In its projected form, r²SCAN sees the spin density only along the direction that is being tested, so a tilt of the spins away from that direction has no exchange field. Symmetry lets the spins cant when they lie along some of these directions. The projected form leaves out the energy of that canting, which can exceed the whole anisotropy, and reverse its sign.", "The finest k-mesh has 3,456 points. The directions' energies are summed on it by tetrahedra, which have no smearing but converge more slowly with the k-mesh. The density, the spin and orbital moments and the elements' shares have a Gaussian smearing of 0.1 eV. The PAW data and the cutoff, of 561 eV, are the defaults of the DFT code."]}, "run_times": {"this_property": ["r²SCAN single point (10 atoms, 432 k-points, spin-polarised): 30 s on 4 vCPUs (Intel Xeon).", "NumPy and SciPy, dipolar sum over the spin density: 6 s on 4 vCPUs (Intel Xeon).", "r²SCAN single point with force-theorem magnetic anisotropy, continued from the converged state (10 atoms, 432 k-points, 3,456-point k-mesh for the non-self-consistent bands, spin-polarised): 6.5 min on 4 vCPUs (Intel Xeon).", "Together these used 28 vCPU-minutes."]}}